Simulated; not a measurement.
{"material": "amorphous As₂₆Se₇₄", "family": "selector and phase-change alloys", "design": {"base": "Se", "second": "As", "second_percent": 26, "third": null, "third_percent": 0, "fourth": null, "fourth_percent": 0}, "nominal_atomic_percent": {"As": 26.0, "Se": 74.0}, "method": "One cell of this glass, which learned potentials quenched from the melt and DFT then relaxed. One cell's values scatter about the glass's. The melts were cooled under a load, which was chosen to bring six trial glasses near their measured densities. So fast a quench leaves more disorder than a real glass has, and the composition may really crystallise or unmix. VASP then calculated the cells in r²SCAN+rVV10 at one k-point, without spin. A cell counts as relaxed if no force is over 0.15 eV/Å. A learned potential proposes how the ions follow a strain or a field, and directions in which it slides are pinned. That can leave one cell's modulus a fifth too high. The moduli are Voigt's averages, an upper bound. Neighbours are counted within 0.4 Å of the sum of their covalent radii but not across four-membered rings, and their means are over the atoms. The mean bond length averages each kind of bond's median. The formation energy is from the elements' crystals and molecules, whose runs had their own cutoff and k-meshes, with no correction. The electrons' responses are plain r²SCAN's. The spectrum is of independent electrons on a finer mesh, with the empty bands raised by HSE06's shift. Tauc's line is fitted where α is 100,000 to 400,000 per cm. The index is at 1550 nm, from that spectrum alone. The index leaves out the defects' absorption, below the Tauc gap or under 0.25 eV in r²SCAN. A nearly gapless cell's index can be a fifth from the others'.", "check_against_measurements": {"summary": "Against measurements on chalcogenide films and glasses, this method's mean error, and its root-mean-square error in a change, were: density 3% low and 4% (32 cases, and 1 with no value); Young's modulus 14% low and 20% (32 cases); index 7% high and 11% (18 cases); dielectric constant κ 4% high and 24% (8 cases, and 2 with no value); Tauc gap 22% low and 29% (27 cases). Over amorphous materials of all sorts, they were 1% high and 2% for 50 bond lengths, and 1% high and 13% for 53 coordination numbers. Between like materials the Tauc gap did no better than predicting no change. There were too few cases to judge dielectric constant κ. No formation energy or thermal conductivity was compared.", "properties": {"density": {"bar": "met", "least_change_taken_as_resolved": "10%"}, "Young's modulus": {"bar": "missed, with an error in a change of 20%, against a bar of 13% and 44% for predicting no change", "least_change_taken_as_resolved": "22%"}, "refractive index": {"bar": "missed, with an error in a change of 11%, against a bar of 3.5% and 22% for predicting no change", "least_change_taken_as_resolved": "13%"}, "mean bond length": {"bar": "missed, with an error in a change of 2.7% among films, against a bar of 2% and 22% for predicting no change", "least_change_taken_as_resolved": "4%"}, "mean coordination number": {"bar": "missed, with an error in a change of 13% (15% among films), against a bar of 10% and 69% for predicting no change", "least_change_taken_as_resolved": "17%"}}, "failed": {"Tauc gap, between like materials": "an error in a change of 29%, against a bar of 9% and 24% for predicting no change"}}, "atoms_in_the_cell": {"As": 26, "Se": 74}, "density_g_per_cm3": 4.391, "youngs_modulus_gpa": 14.839, "mean_coordination": 2.26, "mean_bond_length_angstrom": 2.412, "formation_energy_ev_per_atom": 0.011, "bulk_modulus_gpa": 11.763, "shear_modulus_gpa": 5.753, "failures": [], "structure_from_the_learned_potential": {"cubic_cell_side_angstrom": 14.249, "positions_angstrom": {"As": [[14.044, 1.299, 4.505], [6.083, 8.843, 2.125], [5.44, 12.846, 11.798], [7.191, 13.76, 8.828], [9.775, 11.954, 0.63], [12.979, 6.605, 0.494], [3.228, 7.789, 5.354], [5.701, 9.873, 10.219], [6.79, 3.422, 12.776], [12.113, 0.899, 9.98], [9.075, 7.188, 1.253], [6.718, 1.428, 1.572], [1.644, 6.84, 8.416], [11.566, 4.122, 12.334], [11.882, 13.93, 2.368], [13.863, 9.375, 12.268], [4.153, 2.468, 7.731], [1.513, 10.531, 6.596], [13.169, 2.445, 0.836], [13.785, 12.808, 11.373], [9.064, 7.024, 11.726], [7.14, 5.067, 1.785], [9.654, 13.514, 11.675], [10.675, 1.058, 6.169], [0.708, 10.764, 2.88], [1.794, 7.382, 1.907]], "Se": [[4.021, 3.702, 5.68], [3.282, 5.245, 13.302], [8.463, 8.968, 2.74], [9.735, 13.355, 5.099], [7.34, 11.466, 11.119], [3.143, 10.691, 2.771], [8.198, 2.768, 10.933], [10.743, 2.534, 4.26], [3.857, 11.189, 11.024], [8.659, 6.828, 5.127], [7.285, 4.004, 9.097], [4.257, 13.054, 6.822], [12.963, 0.314, 6.434], [5.185, 6.977, 6.517], [5.901, 6.85, 0.688], [10.649, 13.3, 9.468], [13.698, 0.092, 0.796], [10.853, 11.703, 12.709], [2.013, 0.355, 5.084], [13.826, 11.64, 9.268], [0.447, 8.466, 3.586], [12.121, 4.367, 9.991], [8.564, 4.238, 14.21], [3.647, 1.835, 4.277], [11.962, 8.381, 5.904], [6.631, 12.191, 2.182], [0.932, 3.386, 1.803], [3.673, 11.112, 5.643], [7.301, 1.23, 7.007], [13.835, 7.976, 9.067], [11.221, 6.621, 2.161], [2.772, 14.048, 12.743], [6.274, 10.619, 0.419], [8.481, 8.476, 8.356], [6.181, 11.935, 7.667], [9.129, 8.584, 13.54], [0.123, 11.767, 4.958], [3.386, 8.321, 8.53], [14.037, 4.655, 3.402], [9.57, 9.014, 10.414], [9.548, 5.239, 6.676], [0.259, 3.467, 5.39], [11.246, 1.02, 12.238], [11.335, 10.378, 6.897], [8.97, 10.376, 7.105], [1.355, 0.113, 10.909], [1.434, 6.306, 6.163], [2.635, 1.729, 14.051], [9.907, 0.112, 1.009], [6.81, 1.098, 13.43], [3.53, 6.494, 3.341], [0.693, 11.391, 12.962], [4.949, 4.194, 9.257], [6.555, 5.9, 4.8], [13.261, 8.982, 0.319], [12.166, 6.963, 7.807], [5.278, 0.306, 10.021], [1.815, 2.843, 8.39], [13.714, 3.07, 12.809], [7.524, 0.004, 5.035], [1.699, 12.212, 8.292], [1.119, 6.063, 12.63], [1.808, 4.692, 9.778], [3.39, 3.2, 12.264], [6.699, 6.67, 11.209], [10.861, 2.696, 8.941], [5.048, 13.927, 2.026], [1.773, 8.262, 11.989], [12.113, 6.483, 12.491], [11.67, 11.55, 2.099], [5.298, 3.389, 1.671], [11.416, 4.38, 5.583], [2.856, 9.316, 0.859], [5.47, 8.434, 12.127]]}}, "structure_relaxed_by_dft": {"cubic_cell_side_angstrom": 14.336, "positions_angstrom": {"As": [[14.234, 1.23, 4.753], [6.245, 8.872, 2.272], [5.475, 12.874, 11.98], [7.295, 13.541, 8.925], [9.923, 11.884, 0.498], [13.1, 6.642, 0.352], [3.187, 7.888, 5.394], [5.884, 9.853, 10.441], [6.809, 3.48, 12.949], [12.147, 0.955, 10.014], [9.127, 7.137, 1.242], [6.752, 1.414, 1.598], [1.729, 6.978, 8.475], [11.708, 4.256, 12.302], [11.892, 14.084, 2.189], [13.964, 9.487, 12.34], [4.27, 2.552, 7.863], [1.398, 10.591, 6.614], [13.274, 2.626, 0.805], [13.76, 12.934, 11.393], [9.039, 6.966, 11.723], [7.152, 5.015, 1.913], [9.71, 13.658, 11.792], [10.677, 1.11, 6.032], [0.742, 10.835, 2.913], [1.776, 7.479, 1.937]], "Se": [[4.33, 3.569, 5.681], [3.293, 5.339, 13.506], [8.656, 9.017, 2.683], [9.724, 13.424, 5.117], [7.413, 11.487, 11.456], [3.175, 10.79, 2.837], [8.162, 2.793, 11.071], [10.972, 2.489, 4.082], [3.985, 11.176, 11.125], [8.681, 6.817, 5.178], [7.418, 4.145, 9.258], [4.22, 12.954, 7.258], [12.904, 0.312, 6.57], [5.221, 7.258, 6.516], [6.043, 6.886, 0.781], [10.561, 13.528, 9.51], [13.774, 0.263, 0.724], [10.927, 11.709, 12.614], [1.951, 0.581, 5.938], [13.632, 11.821, 9.25], [0.445, 8.526, 3.63], [12.296, 4.376, 9.948], [8.6, 4.233, 0.096], [3.694, 1.525, 4.665], [11.989, 8.328, 5.876], [6.747, 12.241, 2.206], [0.927, 3.633, 1.741], [3.566, 11.308, 5.715], [7.298, 1.043, 7.234], [13.978, 8.118, 9.075], [11.309, 6.469, 1.986], [2.767, 14.289, 12.528], [6.291, 10.618, 0.505], [8.734, 8.309, 8.231], [6.199, 11.748, 7.76], [9.159, 8.485, 13.576], [0.053, 11.86, 4.949], [3.454, 8.507, 8.516], [14.047, 4.692, 3.437], [9.458, 8.994, 10.43], [9.394, 4.958, 6.518], [0.351, 3.506, 5.384], [11.304, 1.066, 12.295], [11.423, 10.42, 6.63], [9.036, 10.288, 7.115], [1.189, 0.23, 10.828], [1.574, 6.242, 6.279], [2.595, 1.753, 13.999], [9.896, 14.315, 0.793], [6.789, 1.131, 13.518], [3.468, 6.54, 3.398], [0.766, 11.538, 12.871], [5.083, 4.344, 9.287], [6.491, 6.315, 4.599], [13.405, 9.029, 0.319], [12.304, 7.06, 7.885], [5.446, 0.15, 10.112], [1.913, 3.117, 8.396], [13.83, 3.203, 12.859], [7.499, 14.294, 5.192], [1.55, 12.163, 8.422], [1.141, 6.175, 12.736], [1.851, 4.912, 9.865], [3.466, 3.339, 12.381], [6.641, 6.609, 11.356], [10.91, 2.766, 8.981], [5.123, 13.972, 2.08], [1.781, 8.373, 12.055], [12.245, 6.624, 12.43], [11.891, 11.695, 1.914], [5.303, 3.364, 1.758], [11.395, 4.341, 5.531], [2.855, 9.421, 0.928], [5.514, 8.412, 12.333]]}}, "run_times": ["melt and quench on a learned NEP in LAMMPS, and an anneal on PET-MAD-S 1.6, 6 runs (100 atoms): 706 to 1,619 s each on 4 vCPUs (AMD EPYC, Intel Xeon).", "r²SCAN+rVV10 relaxation in VASP, 6 runs (100 atoms): 353 to 1,552 s each on 16 vCPUs (AMD EPYC, Intel Xeon).", "r²SCAN response to a field in VASP, with no result: 131 s on 16 vCPUs (AMD EPYC).", "r²SCAN+rVV10 elastic constants in VASP, 6 runs (100 atoms): 645 to 2,180 s each on 16 vCPUs (AMD EPYC, Intel Xeon).", "HSE06 levels in VASP, 4 runs (100 atoms): 149 to 253 s each on 16 vCPUs (AMD EPYC).", "r²SCAN optical spectrum in VASP, 4 runs (100 atoms): 424 to 625 s each on 16 vCPUs (AMD EPYC, Intel Xeon).", "r²SCAN response to a field in VASP, 3 runs (100 atoms): 1,269 to 2,704 s each on 16 vCPUs (AMD EPYC, Intel Xeon).", "r²SCAN+rVV10 force constants in VASP, 3 runs (100 atoms): 632 to 756 s each on 16 vCPUs (AMD EPYC)."]}